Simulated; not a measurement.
{"formula": "RbRe2O4F7", "space_group": "P2/c", "property": "electric field gradients and quadrupole couplings", "method": {"name": "r²SCAN+rVV10", "program": "dft", "known_error": "In our tests on 74 crystals, 83 quadrupole couplings of various elements lay typically 10% from the measured ones, and within 25% four times in five, though small ones can be far off."}, "notes": ["The gradients are for atoms at rest. Vzz is the tensor's principal value of largest size. A coupling is the size of eQVzz/h, for the isotope's tabulated quadrupole moment Q (Stone, IAEA, INDC(NDS)-0833, 2021). A site's number counts its element's sites in the structure's order. The gradients are calculated with harder PAW data than usual, which can change the gradients at elements other than Re by about a tenth.", "Spin–orbit coupling is left out, which can move the gradients at and beside Re. In our tests it moved some heavy elements' by next to nothing, and Bi's in Bi₂Se₃ by over half.", "The remaining notes are on the crystal's structure and ground state.", "The gap of a halide in r²SCAN+rVV10 is typically 25 to 35% too narrow, by our tests."], "structure": {"cell": {"a": 5.616, "b": 5.056, "c": 14.69, "beta": 106.37}, "sites": [["Rb", "2e", 0, 0.1703, 0.25], ["Re", "4g", 0.3709, 0.2531, 0.6057], ["O", "4g", 0.2454, 0.3834, 0.4979], ["O", "4g", 0.3695, 0.1022, 0.9055], ["F", "2f", 0.5, 0.8967, 0.25], ["F", "4g", 0.1229, 0.3637, 0.6655], ["F", "4g", 0.1848, 0.0574, 0.0895], ["F", "4g", 0.4657, 0.4446, 0.3369]], "relaxed_in": "r²SCAN+rVV10", "starting_structure": "a guess, made by putting other elements into another crystal's structure, and relaxing or resizing it with learned potentials"}, "values": {"sites": {"Rb": {"Vzz_1e21_V_per_m2": 0.78, "asymmetry": 0.47, "isotope": "87Rb", "quadrupole_coupling_size_MHz": 2.51, "highest_NQR_line_MHz": 1.3}, "Re": {"Vzz_1e21_V_per_m2": -33.7, "asymmetry": 0.26, "Vzz_axis": "towards a neighbouring O", "isotope": "187Re", "quadrupole_coupling_size_MHz": 1579, "highest_NQR_line_MHz": 468}, "O1": {"Vzz_1e21_V_per_m2": 6.45, "asymmetry": 0.27, "isotope": "17O", "quadrupole_coupling_size_MHz": 3.99, "highest_NQR_line_MHz": 1.18}, "O2": {"Vzz_1e21_V_per_m2": 7.37, "asymmetry": 0.58, "isotope": "17O", "quadrupole_coupling_size_MHz": 4.56, "highest_NQR_line_MHz": 1.29}, "F1": {"Vzz_1e21_V_per_m2": 11.0, "asymmetry": 0.42}, "F2": {"Vzz_1e21_V_per_m2": 9.4, "asymmetry": 0.2}, "F3": {"Vzz_1e21_V_per_m2": 12.0, "asymmetry": 0.24}, "F4": {"Vzz_1e21_V_per_m2": 12.3, "asymmetry": 0.13}}}, "ground_state": {"method": "r²SCAN+rVV10", "program": "dft", "energy_above_hull_meV_per_atom": 0, "magnetic_order": "none"}, "notes_on_the_results": {"notes": ["By Löwdin's projections, Re's d orbitals hold 4.36 electrons, and dxy + dx²−y² − (dxz + dyz)/2 − dz² is −0.09, with z along the axis of Vzz. These counts move charge from anions to cations, so they compare only between sites with like neighbours, and to about 0.03 electron. A positive imbalance makes Vzz more positive, but uneven p orbitals, which aren't counted, often outweigh it."]}, "run_times": {"this_property": ["r²SCAN+rVV10 single point with electric field gradients (28 atoms, 100 k-points, 800 eV cutoff): 72 s on 16 vCPUs (Intel Xeon).", "r²SCAN+rVV10 single point (28 atoms, 100 k-points): 31 s on 16 vCPUs (Intel Xeon).", "Together these used 27 vCPU-minutes."]}}